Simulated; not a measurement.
{"subject": "Diffusion of one Rh adatom at a B step (with a triangular microfacet) of Al(111)", "series": ["Adatoms at a B step (with a triangular microfacet) of Al(111), in which the adatom changes", "Rh adatoms at a B step (with a triangular microfacet) of metals' close-packed faces, in which the substrate's metal changes"], "substrate": "The cell has Al₉₆ and one adatom, in 11.28 × 13.23 Å at 90°, and is 25.3 Å high. It was cut from the fcc crystal (a = 3.990 Å in r²SCAN+rVV10), with close-packed rows along x, and its lowest 48 atoms are held. The slab is the vicinal (3 3 2) face, whose straight steps have no kinks and lie only five or six rows apart. The clean slab was relaxed in each semilocal method, also from one random shake, which found nothing lower by over 0.02 eV. No other reconstruction was tried, whatever the real face does.", "method": {"r²SCAN+rVV10": "Plane-wave PAW in the DFT code, with a cutoff of 450 eV (the middle of a smooth one), 3 × 3 k-points centred on Γ, Gaussian smearing of 0.15 eV extrapolated to zero, and a dipole correction. Sites and saddles were run without spin, unless a test of each found a lower magnetic state. Each site and saddle is converged to 0.03 eV/Å on DFT's own forces, and each saddle's DFT curvature along its path is negative or nearly zero, unless a doubt says otherwise. Forces had an SCF tolerance of 1e-6 eV an atom, which is looser than the default. Each energy had the default, and the program's search for lower electronic states.", "PBEsol": "Converged in the same way at its own lattice constant (+0.6%), with a cutoff of 420 eV. Its points began at r²SCAN+rVV10's, and it had no search of its own for other sites or paths.", "RPBE": "Converged in the same way at its own lattice constant (+1.9%), with a cutoff of 420 eV. Its points began at r²SCAN+rVV10's, and it had no search of its own for other sites or paths.", "search": "The learned potential PET-MAD-S v1.6.0, corrected to this case's 42 r²SCAN+rVV10 points, proposed the structures. From 19 unlike places it found 6 sites and traced 8 paths between sites, and 2 exchanges with one surface atom, of which DFT followed the lowest if it came within about 0.6 eV of the hops. Every energy here is DFT's, but which sites a saddle joins, and the stability of each point in other directions, rest on that corrected potential.", "left_out": "The energies have no zero-point or thermal part, and no spin–orbit coupling. The cell is neutral, and the surface has no defects but those named."}, "known_errors": ["Against 5 measured barriers along steps, r²SCAN+rVV10's median error is 35% (0.27 eV), and against 10 measured Ehrlich–Schwoebel barriers it is 0.15 eV (120% of their mean size), with 0.68 eV the worst. PBEsol's are 39% and 136%, and RPBE's 30% and 98%. Always guessing the median measured value would err by 18% and 0.05 eV (44%), so both miss our marks. It was noticed afterwards that one measured descent probably counts from a trap at the step's brink. Counted so, r²SCAN+rVV10's median error falls to 0.10 eV (85%), which still misses. Real steps have kinks, at which descent can be easier. On flat faces, mostly of metals, r²SCAN+rVV10's barriers have a median error of 26% against 87 measurements, which misses our mark of 20%.", "Against 26 measured adsorption energies of metal atoms, nearly all on metals, r²SCAN+rVV10's median error is 26% (0.53 eV; always guessing the measured median gives 15%), and it binds too strongly in 21. That misses our mark of 10%.", "A harder search from other starts, begun on another potential, was made for 7 random cases of this sort (1 slower one had not ended, and may do worse). It changed none of 27 barriers by over 0.03 eV, and 1 more had a value in only one of the searches. Rearranged structures are only met by chance, and it met one over 0.1 eV below the usual search's lowest in none of those cases.", "In 4 random cases at steps, one more layer with a finer k-mesh and more vacuum changed barriers by a mean of 0.02 eV (4% of their mean size) and at most 0.05 eV, and adsorption energies by a mean of 0.01 eV (1% or less of their mean size) and at most 0.01 eV. It changed one case's Ehrlich–Schwoebel barriers by more, from +0.09 to -0.06 eV by a hop, and from -0.07 to -0.16 by exchange. Wider terraces weren't tried. "], "meanings": "An adsorption energy is from the clean slab and the free atom, and is negative where the atom binds. The terrace's hop runs along the step, between the first and second rows behind the edge's own. A barrier for descending counts from the lowest site at the brink, or from the terrace's if the brink has none. An Ehrlich–Schwoebel barrier is the descent's saddle less that of the terrace's hop. In an exchange the adatom takes the place of an atom of the edge, and pushes it out to the step's foot. Exchange on the terrace and along the foot isn't covered, though on some (100) faces it is the terrace's easier move.", "doubts": ["Some of these results are doubtful; see the notes after them."], "energies_eV": {"barrier for descending by a hop": {"r²SCAN+rVV10": 0.606, "PBEsol": 0.502, "RPBE": 0.468}, "barrier for descending by exchange": {"r²SCAN+rVV10": 0.021, "PBEsol": 0.006, "RPBE": 0.03}, "energy at the step's foot, from the terrace": {"r²SCAN+rVV10": -1.186}, "adsorption energy at the step's foot": {"r²SCAN+rVV10": -6.779}, "adsorption energy in the rearranged structure": {"r²SCAN+rVV10": -7.347}}, "not_found": ["The barrier for hopping on the terrace isn't given in r²SCAN+rVV10, PBEsol and RPBE, as r²SCAN+rVV10's lowest route has its top at the brink, between the edge's row and the first one behind it. That route's top lies 0.16, 0.19 and 0.16 eV above the site.", "r²SCAN+rVV10 has no barrier for hopping along the step's foot, as it didn't converge on a saddle at the top of the path.", "Nor is any Ehrlich–Schwoebel barrier given in r²SCAN+rVV10, PBEsol and RPBE, as those count from the terrace's saddle."], "agreement_between_methods": ["Of descent by a hop and descent by exchange, descent by exchange is lower in r²SCAN+rVV10, PBEsol and RPBE."], "rates_per_second": {"about": "At 25, 100, 250 and 400 °C, for crossing one copy of that saddle from the site that its barrier counts from, by transition-state theory with no tunnelling or recrossing. Every method takes r²SCAN+rVV10's prefactors, which treat the adatom alone, on a held slab, as a quantum harmonic oscillator. The prefactors haven't been checked against measurements, and an error of 0.1 eV in a barrier changes a rate 49-fold at 25 °C and 5.6-fold at 400 °C.", "descending by a hop": {"prefactor": "2.9e12, 2.9e12, 2.9e12, 2.9e12 (from vibrations of 3.7, 4.0 and 5.9 THz at the site, and 5.1 and 5.8 THz across the saddle)", "r²SCAN+rVV10": "1.7e2, 1.9e4, 4.3e6, 8.5e7", "PBEsol": "9.6e3, 4.9e5, 4.3e7, 5.1e8", "RPBE": "3.6e4, 1.4e6, 9.1e7, 9.2e8", "fastest_over_slowest": "2.2e2, 73, 21, 11"}, "descending by exchange": {"prefactor": "2.9e12, 2.9e12, 2.9e12, 2.9e12 (assumed to be that for descending by a hop, so these rates may be tenfold off or more)", "note": "The barrier is under 3 kT from 25 °C in r²SCAN+rVV10, PBEsol and RPBE. The motion is then no longer by separate hops, and the rate is only a scale.", "r²SCAN+rVV10": "1.3e12, 1.5e12, 1.8e12, 2.0e12", "PBEsol": "2.3e12, 2.4e12, 2.6e12, 2.6e12", "RPBE": "9.1e11, 1.2e12, 1.5e12, 1.7e12", "fastest_over_slowest": "2.5, 2.1, 1.7, 1.5"}}, "sites_and_saddles_in_r²SCAN+rVV10": {"terrace site": {"nearest_neighbours_A": "2 Al at 2.29, 1 Al at 2.51, 1 Al at 2.54", "distance_beyond_the_edge's_row_A": -2.41, "height_over_the_edge's_row_A": 1.49, "most_displaced_atom_of_the_slab": "Al, by 0.33 Å", "adatom's_Hirshfeld_moment_muB": 0.0, "change_in_the_work_function_eV": -0.04, "atoms_around_the_adatom_A": "Rh 0.00 0.00 0.00; Al -1.68 0.26 -1.54; Al 1.68 0.26 -1.54; Al 0.00 2.35 -0.87; Al 0.00 -1.97 -1.60; Al 0.00 1.57 -3.58; Al 2.88 -2.13 -1.88; Al -2.88 -2.13 -1.88; Al -2.89 2.67 -1.03; Al 2.89 2.67 -1.03"}, "saddle on the terrace, whose barrier isn't given": {"energy_over_the_terrace_site_eV": 0.163, "nearest_neighbours_A": "1 Al at 2.30, 2 Al at 2.31", "distance_beyond_the_edge's_row_A": -1.62, "height_over_the_edge's_row_A": 1.51, "most_displaced_atom_of_the_slab": "Al, by 0.15 Å", "adatom's_Hirshfeld_moment_muB": 0.0, "change_in_the_work_function_eV": -0.05, "adatom's_rough_share_of_the_motion_along_the_path": 0.5, "atoms_around_the_adatom_A": "Rh 0.00 0.00 0.00; Al -1.54 -0.53 -1.62; Al 1.56 -0.53 -1.62; Al 0.02 1.98 -1.20; Al 0.01 -2.86 -1.95; Al -2.85 1.88 -1.17; Al 2.89 1.89 -1.18; Al 0.01 0.81 -3.76"}, "site at the brink": {"energy_over_the_terrace_site_eV": 0.125, "nearest_neighbours_A": "2 Al at 2.31, 1 Al at 2.33", "distance_beyond_the_edge's_row_A": -0.62, "height_over_the_edge's_row_A": 1.62, "most_displaced_atom_of_the_slab": "Al, by 0.14 Å", "adatom's_Hirshfeld_moment_muB": 0.0, "change_in_the_work_function_eV": -0.09, "atoms_around_the_adatom_A": "Rh 0.00 0.00 0.00; Al -1.53 0.96 -1.44; Al 1.53 0.96 -1.44; Al 0.00 -1.47 -1.81; Al 2.84 -1.47 -1.89; Al -2.85 -1.47 -1.89; Al 0.00 2.26 -3.51"}, "saddle of the descent by a hop": {"energy_over_the_terrace_site_eV": 0.731, "nearest_neighbours_A": "2 Al at 2.26, 1 Al at 2.45", "distance_beyond_the_edge's_row_A": 0.83, "height_over_the_edge's_row_A": 0.94, "most_displaced_atom_of_the_slab": "Al, by 0.75 Å", "adatom's_Hirshfeld_moment_muB": 0.0, "change_in_the_work_function_eV": -0.08, "adatom's_rough_share_of_the_motion_along_the_path": 0.63, "atoms_around_the_adatom_A": "Rh 0.00 0.00 0.00; Al -1.88 -0.74 -1.02; Al 1.88 -0.73 -1.02; Al 0.00 0.76 -2.33; Al 0.00 -2.69 -1.26; Al 1.40 -1.67 -3.56; Al -1.40 -1.67 -3.56"}, "saddle of the descent by exchange": {"energy_over_the_terrace_site_eV": 0.146, "nearest_neighbours_A": "1 Al at 2.29, 1 Al at 2.32, 1 Al at 2.36", "distance_beyond_the_edge's_row_A": -0.75, "height_over_the_edge's_row_A": 1.57, "most_displaced_atom_of_the_slab": "Al, by 0.25 Å", "adatom's_Hirshfeld_moment_muB": 0.0, "change_in_the_work_function_eV": -0.06, "adatom's_rough_share_of_the_motion_along_the_path": 0.47, "atoms_around_the_adatom_A": "Rh 0.00 0.00 0.00; Al 1.29 1.22 -1.45; Al -0.33 -1.40 -1.81; Al -1.71 0.98 -1.28; Al 2.48 -1.30 -1.71; Al -3.16 -1.37 -1.84; Al 1.14 -0.04 -3.94"}, "site at the step's foot": {"energy_over_the_terrace_site_eV": -1.186, "nearest_neighbours_A": "1 Al at 2.29, 2 Al at 2.44, 1 Al at 2.55, 1 Al at 2.60, 1 Al at 2.66", "distance_beyond_the_edge's_row_A": 1.96, "height_over_the_edge's_row_A": -0.68, "most_displaced_atom_of_the_slab": "Al, by 0.41 Å", "adatom's_Hirshfeld_moment_muB": 0.0, "change_in_the_work_function_eV": 0.06, "atoms_around_the_adatom_A": "Rh 0.00 0.00 0.00; Al -0.62 -0.81 -2.05; Al 1.01 -2.16 0.52; Al 0.95 1.88 -1.24; Al -1.84 -1.75 0.26; Al -1.85 1.53 -0.99; Al 2.17 -0.58 -1.43; Al 0.92 -3.14 -2.18; Al -3.42 -0.69 -1.81; Al 0.91 0.51 -3.93"}, "rearranged structure": {"energy_over_the_terrace_site_eV": -1.755, "nearest_neighbours_A": "1 Al at 2.45, 1 Al at 2.49, 2 Al at 2.58, 1 Al at 2.60, 1 Al at 2.70, 1 Al at 2.71, 1 Al at 2.72", "distance_beyond_the_edge's_row_A": -0.17, "height_over_the_edge's_row_A": -0.33, "most_displaced_atom_of_the_slab": "Al, by 2.35 Å, with its neighbours 1 Rh at 2.49, 1 Al at 2.64, 1 Al at 2.66 Å", "adatom's_Hirshfeld_moment_muB": 0.0, "change_in_the_work_function_eV": 0.04, "atoms_around_the_adatom_A": "Rh 0.00 0.00 0.00; Al -0.04 -0.99 -2.24; Al 0.79 2.30 0.54; Al 1.38 -2.17 -0.07; Al -1.37 1.52 -1.57; Al -1.40 -2.20 -0.04; Al 1.40 1.35 -1.87; Al 2.68 0.20 0.30; Al -2.69 0.13 0.35; Al -2.87 -0.94 -2.20; Al 2.84 -0.98 -2.22"}}, "clean_surface": {"work_function_eV": {"r²SCAN+rVV10": 4.13, "PBEsol": 4.11, "RPBE": 3.99}}, "free_atom": {"moment_muB": {"r²SCAN+rVV10": 3.0, "PBEsol": 3.0, "RPBE": 3.0}}, "notes_on_the_results": {"doubts": ["The search met a structure in which the atom has gone beneath the surface, or displaced or reacted with its atoms, and which is 0.57 eV lower in r²SCAN+rVV10. So any barriers are those of a metastable adatom. In r²SCAN+rVV10 that structure is the exchange's end."]}, "run_times": ["r²SCAN+rVV10 relaxation of a bulk metal in the DFT code (1 atoms): 7 s on 8 vCPUs (AMD EPYC).", "r²SCAN+rVV10 relaxation of a clean slab (96 atoms): 130 s on 16 vCPUs (AMD EPYC).", "search for sites and paths on the learned potential PET-MAD-S v1.6.0 (97 atoms): 729 s on 8 vCPUs (AMD EPYC).", "r²SCAN+rVV10 single points that steer the search in the DFT code, 8 runs (97 atoms): 11 to 24 s each on one H100.", "search for sites and paths on the learned potential PET-MAD-S v1.6.0, corrected to the DFT points so far, 4 runs (97 atoms): 528 to 1,030 s each on 8 vCPUs (AMD EPYC, Intel Xeon).", "r²SCAN+rVV10 points that settle a minimum, and its search for lower states, in the DFT code, 4 runs (97 atoms): 30 to 45 s each on one H100.", "r²SCAN+rVV10 points that settle a saddle, and its search for lower states, in the DFT code, 5 runs (97 atoms): 30 to 63 s each on one H100.", "r²SCAN+rVV10 single point of a clean slab, with the search for lower states, in the DFT code (96 atoms): 420 s on 16 vCPUs (Intel Xeon Platinum 8488C).", "r²SCAN+rVV10 states of a free atom in the DFT code (1 atoms): 35 s on 8 vCPUs (AMD EPYC).", "r²SCAN+rVV10 single points for the adatom's vibrations in the DFT code, 2 runs (97 atoms): 17 to 22 s each on one H100.", "PBEsol relaxation of a bulk metal in the DFT code (1 atoms): 5 s on 8 vCPUs (AMD EPYC).", "PBEsol relaxation of a clean slab, 2 runs (96 atoms): 25 to 84 s each on 16 vCPUs (AMD EPYC).", "PBEsol single point of a clean slab, with the search for lower states, in the DFT code (96 atoms): 185 s on 16 vCPUs (Intel Xeon 6975P-C).", "PBEsol states of a free atom in the DFT code (1 atoms): 15 s on 8 vCPUs (AMD EPYC).", "PBEsol points that settle a minimum, and its search for lower states, in the DFT code, 2 runs (97 atoms): 21 to 26 s each on one H100.", "PBEsol points that settle a saddle, and its search for lower states, in the DFT code, 3 runs (97 atoms): 26 to 34 s each on one H100.", "RPBE relaxation of a bulk metal in the DFT code (1 atoms): 6 s on 8 vCPUs (AMD EPYC).", "RPBE relaxation of a clean slab, 2 runs (96 atoms): 47 to 169 s each on 16 vCPUs (Intel Xeon, Intel Xeon 6975P-C).", "RPBE single point of a clean slab, with the search for lower states, in the DFT code (96 atoms): 133 s on 16 vCPUs (AMD EPYC).", "RPBE states of a free atom in the DFT code (1 atoms): 13 s on 8 vCPUs (AMD EPYC).", "RPBE points that settle a minimum, and its search for lower states, in the DFT code, 2 runs (97 atoms): 23 to 30 s each on one H100.", "RPBE points that settle a saddle, and its search for lower states, in the DFT code, 3 runs (97 atoms): 24 to 32 s each on one H100."]}